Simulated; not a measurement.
{"formula": "Sr4Zr3O10", "space_group": "Pbca", "property": "relaxed structure and formation energy", "method": {"name": "r²SCAN", "program": "dft", "known_error": "On oxides and halides in our tests, it missed measured formation enthalpies by 0.07 eV per atom and volumes by 1% on average. Its competing phases and elements may have used any of our builds. Put on one zero, their energies agreed within 0.13 meV per atom in nine of ten, but about one magnetic run in fifty ended in another state."}, "notes": ["A learned potential took the relaxation's first steps, and DFT finished it. No distortion of lower symmetry was looked for, except any that an order of spins or orbitals brings, so the crystal may be unstable against one.", "The hull is built from a list of measured and predicted phases of these elements, in the same method. Most of those were relaxed by a learned potential and then loosely by DFT, which in a few left the potential's cell as it was.", "In our tests the cohesive energies of 22 transition metals missed by 0.4 eV per atom on average, and a compound carries its elements' errors in proportion.", "A label such as Sr1 counts that element's sites, in the structure's order.", "The formation energy is relative to fcc Sr (ferromagnetic in r²SCAN, unlike the real metal; the moments lower that metal by about 8 meV per Sr atom), ω-Zr (lower in r²SCAN than its usual form) and O₂ molecules.", "The relaxed crystal is itself among the listed phases, one from the Materials Project.", "The gap in r²SCAN is typically 20 to 30% too narrow, by our tests."], "caution": "Some of these results are doubtful; see the notes after them.", "structure": {"cell": {"a": 5.817, "b": 5.832, "c": 29.125}, "sites": [["Sr", "8c", 0.0047, 0.0291, 0.4299], ["Sr", "8c", 0.0099, 0.5289, 0.794], ["Zr", "4a", 0, 0, 0], ["Zr", "8c", 0.0014, -0.0013, 0.1417], ["O", "8c", 0.0629, 0.5197, 0.288], ["O", "8c", 0.0717, 0.5177, 0.5704], ["O", "8c", 0.2133, 0.7132, 0.9894], ["O", "8c", 0.2137, 0.7138, 0.1506], ["O", "8c", 0.2149, 0.7146, 0.8689]], "relaxed_in": "r²SCAN", "before_relaxation": {"source": "a calculated one from the Materials Project", "space_group": "Pbca", "cell": {"a": 5.874, "b": 5.902, "c": 29.465}, "sites": [["Sr", "8c", 0.0033, 0.0313, 0.4299], ["Sr", "8c", 0.0114, 0.5261, 0.794], ["Zr", "4a", 0, 0, 0], ["Zr", "8c", 0.0016, 0.0001, 0.1419], ["O", "8c", 0.06, 0.5174, 0.2877], ["O", "8c", 0.0704, 0.5179, 0.5704], ["O", "8c", 0.2093, 0.7092, 0.9897], ["O", "8c", 0.2105, 0.7116, 0.1503], ["O", "8c", 0.2111, 0.71, 0.8683]]}}, "values": {"formation_energy_eV_per_atom": -3.515, "energy_above_hull_meV_per_atom": 5, "cohesive_energy_eV_per_atom": 6.61, "band_gap_eV": 4.28, "gap_is_direct": false, "least_direct_gap_eV": 4.32, "density_g_per_cm3": 5.27, "volume_Å3_per_atom": 14.53, "magnetic_order": "none", "dimensions_of_bonding": 3, "is_polar": false, "nearest_neighbours_Å": {"Zr–O": 2.09, "Sr–O": 2.44}, "neighbours": {"Sr1": "10 O at 2.53 to 3.31 Å [2 more O at 3.43 Å]", "Sr2": "9 O (6 at 2.44 to 2.80 and 3 at 3.22 to 3.35 Å)", "Zr1 and Zr2": "6 O at 2.09 to 2.12 Å [ZrO₆ octahedron]", "O1": "1 Zr at 2.09 Å and 4 Sr (3 at 2.44 to 2.66 and 1 at 3.22 Å)", "O2": "2 Zr at 2.10 and 2.12 Å (157° apart) and 4 Sr (2 at 2.53 to 2.68 and 2 at 3.22 to 3.31 Å)", "O3, O4 and O5": "2 Zr at 2.09 to 2.11 Å (156 to 158° apart) and 3 Sr at 2.51 to 2.88 Å"}, "shortest_distances_of_other_pairs_Å": {"Sr–Zr": 3.33, "Sr–Sr": 3.88}, "lowest_mixture_of_other_formulas": [{"formula": "SrZrO3", "space_group": "Pnma", "share_of_atoms": 0.882, "formation_energy_eV_per_atom": -3.592, "structure_is_from": "the Materials Project"}, {"formula": "SrO", "space_group": "Fm-3m", "share_of_atoms": 0.118, "formation_energy_eV_per_atom": -2.976, "structure_is_from": "the Materials Project"}], "energy_above_that_mixture_meV_per_atom": 5}, "notes_on_the_results": {"notes": ["Through its 10 O, Sr1 shares faces with 3 Sr and 4 Zr, edges with 3 Sr and 4 Zr, and corners with 9 Sr. Through its 9 O, Sr2 shares faces with 5 Sr and 4 Zr, edges with 4 Sr, and corners with 7 Sr and 1 Zr. Through its 6 O, Zr1 shares faces with 4 Sr, edges with 4 Sr, and corners with 6 Zr (Zr–O–Zr 156 to 157°). Through its 6 O, Zr2 shares faces with 6 Sr, edges with 2 Sr, and corners with 1 Sr and 5 Zr (Zr–O–Zr 157 to 158°).", "Learned potentials relaxed some other structures of this formula and put them higher, and DFT didn't calculate them, so one may still be lower. The nearest is in space group I4/mmm, and is estimated to lie about 35 meV per atom higher.", "No moments survive from a start with parallel spins.", "The band gap is indirect, from a point near k = (0.45, 0.35, 0) to Γ. The least direct gap lies at Γ. Here k is in the reciprocal axes of the conventional cell."]}, "run_times": {"relaxation_and_ground_state": ["The learned potential PET-MAD, first guess at the structure, which DFT may not use (68 atoms): 20 s on 4 vCPUs (AMD EPYC).", "r²SCAN single point, 2 runs (68 atoms): 35 s (18 k-points, spin-polarised) and 35 s (40 k-points) on 16 vCPUs (AMD EPYC).", "r²SCAN relaxation (68 atoms, 18 k-points, 5 steps): 40 s on 16 vCPUs (AMD EPYC).", "r²SCAN single point with band energies, 3 runs (68 atoms, 18 k-points): from 30 s (bands at 17 k-points) to 75 s (bands at 43 k-points) on 16 vCPUs (AMD EPYC), summing to 2.5 min.", "Together these used 70 vCPU-minutes."]}}